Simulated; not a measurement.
{"formula": "Bi12SnO20", "space_group": "I23", "property": "band gap", "method": {"name": "HSE06, without phonons or spin–orbit coupling, but for the values that name the coupling", "program": "dft", "known_error": "In our tests on 56 compounds of Tl, Pb or Bi, HSE06 without spin–orbit coupling missed the measured gap by 0.5 eV on average, and was usually too wide."}, "notes": ["HSE06's band edges were sought on its k-mesh, at points where the ground state's bands lie at or near their edges, and where its own levels pointed to a narrower gap. So a place that symmetry doesn't fix is usually taken from those bands, and is only rough.", "The change that spin–orbit coupling makes to the gap is from HSE06 made self-consistent with it.", "In our tests on 16 gaps under 4 eV, HSE06 with the coupling was 0.2 eV narrower than measured on average, and it can be 1 eV narrower in an ionic crystal.", "Coordinates of k are in the reciprocal axes of the conventional cell."], "caution": "The crystal's structure or ground state is in some doubt; see the notes after the results.", "values": {"band_gap_eV": 3.51, "gap_type": "indirect", "valence_top_at": "Γ", "conduction_bottom_at": "H", "least_direct_gap_eV": 3.97, "least_direct_gap_at": "near k = (0.67, 0, 0)", "band_gap_with_spin_orbit_eV": 3.22, "least_direct_gap_with_spin_orbit_eV": 3.45}, "measured": ["Measured: band gap 2.86 eV (powder, 295 K, diffuse reflectance)."], "structure": {"cell": {"a": 10.26}, "sites": [["Bi", "24f", 0.0153, 0.1767, 0.3198], ["Sn", "2a", 0, 0, 0], ["O", "8c", 0.1888, 0.1888, 0.1888], ["O", "8c", 0.3894, 0.3894, 0.3894], ["O", "24f", 0.0119, 0.3661, 0.7455]], "relaxed_in": "r²SCAN", "starting_structure": "a calculated one from the Materials Cloud three-dimensional crystals database, as copied in the data set Massive Atomic Diversity"}, "ground_state": {"method": "r²SCAN", "program": "dft", "energy_above_hull_meV_per_atom": 16, "band_gap_eV": 2.85, "band_gap_with_spin_orbit_eV": 2.57, "magnetic_order": "none"}, "notes_on_the_results": {"notes": ["The remaining notes are on the crystal's structure and ground state.", "The ground state's band edges weren't searched for again with spin–orbit coupling, so its gap with that may be too wide."]}, "run_times": {"this_property": ["HSE06 single point with band energies, 2 runs (33 atoms, bands at 1 k-point): 42 s (2×2×2 k-mesh) and 68 s (3×3×3 k-mesh) on 16 vCPUs (AMD EPYC).", "HSE06+SOC single point with band energies (33 atoms, 2×2×2 k-mesh, bands at 1 k-point): 7.3 min on 32 vCPUs (Intel Xeon).", "Together these used 4.4 vCPU-hours."]}}